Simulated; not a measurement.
{"material": "amorphous Ta₂O₅", "defect": "Hf in place of Ta", "method": "These results are calculated by density functional theory, in the hybrid HSE06 unless a key names another functional. The film is modelled by 6 periodic cells, with no surface, which were chosen from 8 for a low energy and a wide gap. First the learned potential PET-MAD-S 1.6 quenched them from the melt at about 70 K/ps, with springs to keep hot anions from pairing. r²SCAN then aged each by keeping whichever of over 100 local disturbances lowered it, and r²SCAN+rVV10 relaxed it to zero stress. Plain r²SCAN then relaxed its atoms once more. Each site is a random Ta atom of a cell. The film only relaxes about the defect, and isn't melted or annealed with it, so an impurity that was there during growth may be bonded otherwise. Our plane-wave PAW DFT code relaxed each charge at fixed volume and spin, first in r²SCAN (500 eV) from distorted starts and from the neighbouring charges' structures, and then in HSE06 (450 eV) from the best of those, at Γ. Spin–orbit coupling and zero-point motion are left out. Charged cells have Kumagai and Oba's correction, and vertical levels that of Gake et al., both in our own code, with the film's dielectric constants from perturbation theory in r²SCAN, at Γ in one to three of its cells.", "known_error": "In our tests, mostly on vacancies, H and main-group guests in oxides and nitrides, a site's thermodynamic level in HSE06 moved by 0.05 eV in VASP at the same structures (root mean square), by 0.2 in a cell four times as large, and by 0.2 with 60% more starts, which moved a mean of six sites by 0.1. Most hardly moved, and a few by 1 eV or more. Those starts moved HSE06's vertical levels by 0.4 eV, and formation energies in both HSE06 and r²SCAN by 0.2, apart from two sites in Si₃N₄. Where we compared them, HSE06's gaps of such cells lay from about 1.5 eV under measured ones (SiO₂ and AlN) to about 1 over (Nb₂O₅), so whether a level near an edge is in a real film's gap isn't settled.", "check_against_measurements": "In HSE06, eleven vertical levels in amorphous oxides were 0.9 eV from measured absorption, photoemission and detrapping energies (root mean square), which misses our bar of 0.6, though an absorption also has the attraction that these leave out. The error in a change was 1.2 eV, against 2.1 for predicting none. HSE06's thermodynamic levels in two silicate glasses failed against redox potentials in melts: under 80% of pairs were in order, and changes were worse than predicting none. A melt compensates each charge and these cells don't, and the errors follow the defect's charge, by about 1 eV for each unit.", "definitions": "A level is the Fermi level at which two relaxed charges are equal in energy, whatever barrier lies between them. A vertical level keeps the atoms of its first charge, and has no attraction between electron and hole. Each method's edges are its own highest filled and lowest empty levels of the same cell with nothing added. They can be tail states, and they and the film's own traps can lie on the miscoordinated atoms that a fast quench leaves. U is the level at which a charge gains an electron less that at which it loses one. It is given only at sites where every carrier is on or beside the defect, and the spin on the Hf changes in both steps with no bond between anions made or broken, so its mean needn't be the difference of the mean levels. A carrier counts as spread if under about half of it lies in a sphere of 15 atoms' volume. So small a cell can't hold a shallow, hydrogen-like state. A state with no unpaired electron is spin-restricted. Each method has its own state of each charge, which is the lowest that it found, except that one with a spread carrier has to be 0.7 eV lower to count, and one with a carrier trapped elsewhere 0.5 eV. Charges that weren't tried can be lower, as the film itself can trap further carriers. A bond is any contact within 0.45 Å of the covalent radii's sum that no third atom bridges at over 80°. Formation energies have the Fermi level at the method's own valence edge, and exchange atoms with hcp Hf and bcc Ta. They leave out what the glass itself gained, where undoing the defect shows a gain. If the Hf held all the change, its formal valence would be the charge plus 5. An atom's spin or share is that in its Voronoi cell.", "charges_tried": ["0", "−1", "−2"], "site": "1 of 6", "place_angstrom": [2.12, 6.02, 9.21], "bonds_of_the_Ta_that_was_there_in_r2scan": "O at 1.87, O at 1.87, O at 1.92, O at 2.05, O at 2.13, O at 2.30 Å", "the_host_cells_atoms_by_number_of_bonds_in_r2scan": {"O": {"2": 53, "3": 22}, "Ta": {"5": 9, "6": 20, "7": 1}}, "structure_before_relaxing_made_from_the_r2scan_host": {"lattice_angstrom": [[11.413, -0.349, -0.217], [-0.349, 11.32, 0.13], [-0.217, 0.13, 11.125]], "positions_angstrom": {"O1": [8.39, 8.03, 9.64], "O2": [5.21, 3.06, 1.51], "O3": [7.69, 10.3, 8.72], "O4": [4.25, 1.83, 8.13], "O5": [6.27, 1.08, 4.28], "O6": [5.85, 6.81, 9.1], "O7": [4.13, 5.44, 6.31], "O8": [10.69, 1.02, 4.06], "O9": [8.63, 0.53, 6.04], "O10": [5.92, 9.08, 10.5], "O11": [3.2, 9.25, 10.87], "O12": [-0.06, 3.34, 7.17], "O13": [9.57, 10.36, 0.02], "O14": [6.86, 10.73, 1.04], "O15": [0.57, 10.47, 2.25], "O16": [1.5, 1.7, 1.94], "O17": [8.65, 8.27, 1.44], "O18": [6.28, 3.87, 9.94], "O19": [6.14, 5.51, 0.68], "O20": [3.11, 7.39, 8.04], "O21": [9.28, 5.94, 2.8], "O22": [1.87, -0.03, 10.65], "O23": [9.98, 3.54, 9.46], "O24": [7.25, 4.32, 3.04], "O25": [9.88, 3.52, 2.8], "O26": [8.43, 2.85, 4.96], "O27": [3.79, 1.83, 3.54], "O28": [4.26, 0.06, 5.82], "O29": [0.79, 9.4, 8.11], "O30": [2.76, 4.32, 2.14], "O31": [4.85, 0.27, 10.2], "O32": [7.99, 2.65, 7.74], "O33": [5.07, 8.6, 1.82], "O34": [8.62, 4.3, 0.26], "O35": [10.56, 4.83, 5.13], "O36": [10.38, 7.06, 7.51], "O37": [-0.1, 9.56, 10.89], "O38": [4.64, -0.11, 1.82], "O39": [7.36, 7.9, 7.12], "O40": [9.51, 7.58, 5.26], "O41": [2.03, 5.76, 4.74], "O42": [10.84, 8.05, 3.03], "O43": [1.51, 5.67, 7.2], "O44": [3.31, 2.27, -0.01], "O45": [3.38, 6.04, 10.67], "O46": [-0.06, 10.22, 5.11], "O47": [5.37, 9.81, 4.08], "O48": [7.79, 2.05, 1.37], "O49": [1.08, 4.5, 9.56], "O50": [0.58, 5.94, 2.25], "O51": [5.66, 3.14, 6.14], "O52": [4.26, 6.37, 3.05], "O53": [8.23, 5.36, 8.29], "O54": [10.3, 0.76, 1.53], "O55": [6.51, 0.71, 7.27], "O56": [1.75, 1.97, 8.68], "O57": [1.31, 8.18, 5.63], "O58": [0.87, 3.44, 4.14], "O59": [4.16, 7.89, 5.22], "O60": [0.0, 1.75, 10.65], "O61": [-0.08, 3.71, 1.16], "O62": [7.08, 7.5, 3.71], "O63": [2.76, 10.75, 8.67], "O64": [1.24, 7.51, 9.92], "O65": [10.34, 6.47, 0.13], "O66": [8.16, 1.45, 9.95], "O67": [2.15, 7.98, 2.87], "O68": [8.76, 9.84, 3.85], "O69": [7.89, 5.47, 5.55], "O70": [9.85, 9.88, 6.76], "O71": [5.2, 9.53, 7.87], "O72": [10.32, 0.97, 8.2], "O73": [2.59, 10.44, 4.03], "O74": [3.85, 4.58, 8.75], "O75": [2.52, 3.27, 6.22], "Ta76": [1.1, 9.34, 3.69], "Ta77": [3.37, 2.61, 1.91], "Ta78": [4.61, 0.02, 3.74], "Ta79": [1.64, 9.44, 9.86], "Ta80": [-0.04, 2.52, 2.77], "Ta81": [3.16, 1.22, 9.7], "Ta82": [8.88, 4.51, 4.22], "Ta83": [5.29, 7.96, 3.55], "Ta84": [5.01, 10.03, 0.52], "Ta85": [5.13, 5.49, 10.12], "Ta86": [-0.27, 8.85, 6.7], "Ta87": [9.63, 10.88, 5.09], "Ta88": [9.72, 8.22, -0.1], "Ta89": [4.08, 3.7, 7.03], "Ta90": [6.92, 3.82, 1.33], "Ta91": [2.92, 6.97, 6.23], "Ta92": [0.11, 2.85, 9.08], "Ta93": [0.8, 4.33, 5.88], "Ta94": [10.36, 4.92, 1.32], "Ta95": [4.39, 11.24, 7.65], "Ta96": [8.16, 3.8, 9.28], "Ta97": [2.38, 6.06, 2.94], "Ta98": [8.63, 6.63, 6.84], "Ta99": [8.56, 0.57, 0.56], "Ta100": [8.53, 0.69, 8.09], "Ta101": [6.61, 8.67, 8.83], "Ta102": [0.32, 0.05, 0.55], "Ta103": [9.0, 7.9, 3.32], "Ta104": [7.01, 1.89, 5.72], "Hf105": [2.12, 6.02, 9.21]}}, "gap_in_hse06_ev": 4.85, "gap_in_r2scan_ev": 3.75, "levels": [{"charges": "0/−1", "above_valence_edge_in_hse06_ev": 0.84, "below_conduction_edge_in_hse06_ev": 4.02, "above_valence_edge_in_r2scan_ev": 0.13, "notes_on_hse06": ["Here the spin changes on the atoms beside the Hf, and hardly on the Hf itself."]}, {"charges": "−1/−2", "above_valence_edge_in_hse06_ev": 4.46, "below_conduction_edge_in_hse06_ev": 0.39, "above_valence_edge_in_r2scan_ev": 3.63, "notes_on_hse06": ["Here a carrier lies mainly on the film's atoms beyond the defect's first neighbours at charge −2, in a trap that the film has anyway or that the defect made."]}], "vertical_levels": [{"from_charge": "0", "to_charge": "−1", "above_valence_edge_in_hse06_ev": 2.55, "below_conduction_edge_in_hse06_ev": 2.3}], "states_in_hse06": [{"charge": "0", "unpaired_electrons": 1, "carriers": "on or beside the defect", "lowest_of_the_charges_tried_at_fermi_levels": "below 0.84 eV", "formation_energy_in_r2scan_ev": 0.91, "bonds_of_the_added_Hf": "O at 1.94, O at 2.00, O at 2.04, O at 2.13, O at 2.19, O at 2.36 Å", "atoms_with_most_spin": [{"atom": "O49", "spin": 0.88, "from_the_added_atom_angstrom": 2.1, "bonds": "Ta at 2.07, Hf at 2.13 Å"}], "other_minima": [{"uncorrected_energy_over_this_in_hse06_ev": -0.29, "unpaired_electrons": 1, "carriers": "some trapped elsewhere in the film"}, {"uncorrected_energy_over_this_in_hse06_ev": 0.23, "unpaired_electrons": 1}], "unpaired_electrons_tried_in_either_method": [1], "starts": {"HSE06": 4, "r²SCAN": 8}, "largest_force_ev_per_angstrom": 0.038, "relaxed_positions_of_atoms_that_moved_over_0.15_angstrom": {"O23": [10.09, 3.6, 9.33], "O49": [1.06, 4.32, 9.62], "O72": [10.29, 0.85, 8.1], "Ta92": [0.0, 2.66, 8.98]}}, {"charge": "−1", "unpaired_electrons": 0, "lowest_of_the_charges_tried_at_fermi_levels": "above 0.84 eV and below 4.46 eV", "formation_energy_in_r2scan_ev": 1.04, "correction_included_in_hse06_ev": -0.01, "bonds_of_the_added_Hf": "O at 1.97, O at 1.97, O at 2.02, O at 2.12, O at 2.21, O at 2.37 Å", "unpaired_electrons_tried_in_either_method": [0], "starts": {"HSE06": 1, "r²SCAN": 8}, "largest_force_ev_per_angstrom": 0.031}, {"charge": "−2", "unpaired_electrons": 1, "carriers": "some trapped elsewhere in the film", "lowest_of_the_charges_tried_at_fermi_levels": "above 4.46 eV", "formation_energy_in_r2scan_ev": 4.67, "correction_included_in_hse06_ev": 0.02, "bonds_of_the_added_Hf": "O at 1.97, O at 1.97, O at 2.02, O at 2.12, O at 2.21, O at 2.35 Å", "atoms_with_most_spin": [{"atom": "Ta103", "spin": 0.35, "from_the_added_atom_angstrom": 7.5, "bonds": "O at 1.88, O at 2.00, O at 2.01, O at 2.05, O at 2.05, O at 2.08 Å"}, {"atom": "Ta82", "spin": 0.23, "from_the_added_atom_angstrom": 6.8, "bonds": "O at 1.93, O at 1.94, O at 1.94, O at 2.02, O at 2.02, O at 2.04 Å"}], "unpaired_electrons_tried_in_either_method": [1], "starts": {"HSE06": 2, "r²SCAN": 7}, "largest_force_ev_per_angstrom": 0.015, "relaxed_positions_of_atoms_that_moved_over_0.15_angstrom": {"O21": [9.36, 5.9, 2.64], "O42": [10.88, 7.98, 3.18], "O50": [0.66, 5.93, 2.09], "Ta82": [8.91, 4.65, 4.16], "Ta103": [9.02, 7.77, 3.4]}}]}